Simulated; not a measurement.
{"formula": "Ca3NiIn3Si2", "space_group": "P-62m", "property": "optical response and colour of a metal", "method": {"name": "r²SCAN", "program": "dft", "known_error": "In our tests on 21 metals, its reflectance near 633 nm missed the measured one by 4 percentage points in the median, but by 19 to 28 in copper, TiN and AuAl₂, and in an earlier test by 38 in VN."}, "notes": ["The spectrum is that of independent particles, without local fields or spin–orbit coupling. The free electrons' damping isn't calculated, but taken as 0.1 eV. The transitions between bands are smeared by 0.1 eV, and their lifetimes, which would smooth peaks and dips, are left out.", "A reflectance is a flat surface's at normal incidence, and the colour is that of its mirror reflection in daylight. They and ε are means over polarisations. The film is free-standing and has that mean ε, and the sunlight is AM1.5G. The sphere is far smaller than the wavelength, and a value for a range is a mean over photon energy.", "The lowest plasmon is taken as the first energy at which ε₁ rises through zero with an ε₂ under 2, or under 5 if that zero is sharp. The strongest peak of energy loss can lie far higher. Over 8 eV ε₁ often grazes zero, so the plasmon can be many eV wide, and another zero could have counted. Its energy hasn't been tested against measurement."], "values": {"unscreened_plasma_energy_of_free_electrons_eV": 3.18, "least_unscreened_plasma_energy_over_polarisations_eV": 3.11, "polarisation_of_plasmon_and_onset": "none, as they are those of the mean ε", "lowest_plasmon_eV": 12.95, "interband_onset_eV": null, "reflectance_percent": {"450 nm": 49, "550 nm": 57, "633 nm": 58, "650 nm": 58}, "permittivity_at_633_nm": {"ε1": 2.3, "ε2": 27}, "interband_ε2": {"0.5 eV": 13, "0.75 eV": 16, "1 eV": 24, "1.25 eV": 30, "1.5 eV": 28, "2 eV": 26, "3 eV": 17, "5 eV": 5.4}, "colour_CIELAB": {"L*": 80, "a*": -1, "b*": 7, "C*": 7}, "sunlight_absorbed_by_an_opaque_piece_percent": 46, "daylight_through_a_10_nm_film_percent": 20, "width_of_hyperbolic_range_eV": 0.0, "absorption_of_a_small_sphere_in_water_um2_per_um3": {"400 to 700 nm": 16, "700 to 1350 nm": 4.1}, "mean_interband_ε2_from_800_to_2500_nm": 23}, "structure": {"cell": {"a": 7.253, "c": 4.337}, "sites": [["Ca", "3f", 0.4132, 0, 0], ["Ni", "1a", 0, 0, 0], ["In", "3g", 0.7569, 0, 0.5], ["Si", "2d", "1/3", "2/3", 0.5]], "relaxed_in": "r²SCAN", "starting_structure": "a guess, made by putting other elements into a known structure and scaling its cell"}, "ground_state": {"method": "r²SCAN", "program": "dft", "energy_above_hull_meV_per_atom": 135, "magnetic_order": "none"}, "notes_on_the_results": {"notes": ["The free electrons' plasma energy is 3.18 eV (3.1 across c and 3.3 along c). The mean ε₁ first rises through zero at 0.56 eV, but with an ε₂ of 18 that is too damped to count as a plasmon. The lowest zero that is sharp, or has little loss, is the plasmon at 12.95 eV.", "Up to 8 eV, the mean ε₂ of the transitions between bands has a local peak of 29 at 1.3 eV. It is already over 1 at 0.3 eV, the lowest energy that is looked at, so no onset is given. A clear window, in which it stays under 1 just above the plasmon, is looked for only where the plasmon lies under 5 eV.", "At 633 nm, by axis, ε is 6.9 + 30i across c and −6.8 + 21i along c. Depending on the polarisation, it reflects 57% across c and 61% along c, a contrast of 5 points by the unrounded values.", "The absorption of a small sphere of it in water has no strong, clear peak between 0.5 and 5 eV, but rises to 98 μm² per μm³ by 5 eV. The sphere's plasmon needs ε₁ near −3.5 and a small ε₂.", "From 2.87 eV to 4.21 eV, ε₁ is negative for one polarisation and positive for another, and that is the widest of several such stretches. But to count as hyperbolic it has to be larger in size than ε₂ in both, and no such range is 0.05 eV wide. Within that stretch it comes nearest at 3.72 eV, where ε is −7.4 + 12i across c and 4.0 + 7.8i along c."]}, "run_times": {"this_property": ["r²SCAN single point with independent-particle optics (9 atoms, 360 k-points, 125 bands, k·p interpolation between the k-points): 89 s on 4 vCPUs (AMD EPYC)."]}}